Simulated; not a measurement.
{"formula": "MnRu2Rh9", "space_group": "P-1", "property": "Mössbauer parameters", "of": {"nucleus": "99Ru"}, "method": {"name": "r²SCAN", "program": "dft", "known_error": "In our tests its isomer shifts missed 11 measured ones by 0.06 mm/s on average, of a range of 1.9."}, "notes": ["The parameters are for atoms at rest. Velocities are for the γ ray of 89.4 keV. The coupling is eQVzz, for the excited level's tabulated quadrupole moment Q of +231 mb (Stone, IAEA, INDC(NDS)-0833, 2021).", "The hyperfine field rests on the calculated magnetic order, leaves out its orbital and dipolar parts, which can be as large, and isn't given as a value. In our tests on two oxides, with parallel spins, it was 0.9 and 2.9 times the measured one.", "The isomer shift is against Ru metal, from the density at the nucleus by a straight line that is fitted to the measured shifts of 11 sites. Four of those are complex ions, which we calculated in salts of our own choice. We haven't compared this nucleus's calculated couplings with measured ones.", "The gradients are those of the magnetic state, whose order, uneven filling of the orbitals or slight distortion can give a site a gradient or an asymmetry that the structure's symmetry forbids.", "The remaining notes are on the crystal's structure and ground state.", "r²SCAN can give a metal moments that are too large, or that the real one lacks, and can choose the wrong order."], "structure": {"cell": {"a": 4.652, "b": 5.992, "c": 6.012, "alpha": 84.25, "beta": 82.43, "gamma": 82.6}, "sites": [["Mn", "1a", 0, 0, 0], ["Ru", "2i", 0.2513, 0.9166, 0.5774], ["Rh", "1h", 0.5, 0.5, 0.5], ["Rh", "2i", 0.003, 0.6718, 0.3321], ["Rh", "2i", 0.2489, 0.5859, 0.9147], ["Rh", "2i", 0.2512, 0.2464, 0.2528], ["Rh", "2i", 0.4964, 0.165, 0.8316]], "relaxed_in": "r²SCAN", "starting_structure": "a calculated one from the Alexandria database"}, "values": {"sites": {"Ru": {"isomer_shift_mm_per_s": -0.02, "quadrupole_coupling_mm_per_s": 0.1, "Vzz_1e21_V_per_m2": 1.32, "asymmetry": 0.78, "Vzz_axis": "at 69° to its shortest bond (to Rh)", "contact_hyperfine_field_T": null}}}, "ground_state": {"method": "r²SCAN", "program": "dft", "energy_above_hull_meV_per_atom": 45, "magnetic_order": "antiferromagnetic"}, "notes_on_the_results": {"notes": ["At Ru the calculation gives a contact hyperfine field of size 1.0 T.", "By Löwdin's projections, Ru's d orbitals hold 7.19 electrons, and dxy + dx²−y² − (dxz + dyz)/2 − dz² is +0.01, with z along the axis of Vzz. These counts move charge from anions to cations, so they compare only between sites with like neighbours, and to about 0.03 electron. A positive imbalance makes Vzz more positive, but uneven p orbitals, which aren't counted, often outweigh it."]}, "run_times": {"this_property": ["r²SCAN single point with electric field gradients (24 atoms, 567 k-points, spin-polarised): 5.9 min on 32 vCPUs (Intel Xeon).", "r²SCAN single point with electric field gradients (24 atoms, 294 k-points, spin-polarised): 2.0 min on 16 vCPUs (AMD EPYC).", "r²SCAN single point (24 atoms, 294 k-points, spin-polarised): 6.8 min on 16 vCPUs (Intel Xeon).", "Together these used 5.5 vCPU-hours."]}}